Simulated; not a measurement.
{"material": "amorphous Si₈₉Al₁₁ oxynitride with 35% N", "nominal_atomic_percent": {"Al": 4.14, "N": 21.82, "O": 40.52, "Si": 33.52}, "how_its_cells_were_made": "The learned potential PET-MAD-S 1.6 cooled 6 melts of about 101 atoms (starting temperature 3900 to 4400 K) at 87 to 97 K/ps, with its pressure corrected to DFT's, to 45% of their starting temperature, and then to 300 K in a few ps. VASP, in r²SCAN+rVV10 without spin, then relaxed each glass's atoms and volume at 0 K. Springs kept the hot anions from pairing. So fast a quench leaves more disorder than a real glass has, and the composition may really crystallise or unmix.", "cell": "Number 5 of 6. One cell's values scatter about the glass's.", "atoms_in_the_cell": {"Al": 5, "N": 23, "O": 41, "Si": 34}, "structure": {"method": "A learned potential's quench, last relaxed in r²SCAN+rVV10 by our DFT code.", "cubic_cell_side_angstrom": 11.172, "positions_angstrom": {"Al": [[4.66, 1.15, 2.69], [4.4, 8.04, 9.63], [2.36, 2.2, 7.51], [2.93, 6.24, 10.99], [6.64, 3.67, 6.14]], "N": [[2.81, 7.96, 10.61], [2.65, 6.07, 7.75], [9.89, 2.17, 2.83], [4.52, 6.63, 5.53], [7.88, 6.79, 8.04], [1.69, 5.04, 10.27], [6.33, 0.42, 5.4], [2.52, 9.13, 7.36], [4.49, 9.92, 9.29], [5.73, 2.38, 7.3], [0.71, 8.0, 6.16], [1.25, 3.59, 7.84], [8.69, 0.94, 6.63], [3.82, 0.52, 4.12], [9.29, 6.72, 6.03], [0.73, 2.95, 0.93], [9.22, 10.82, 9.39], [6.81, 10.84, 8.09], [8.12, 2.68, 4.94], [2.37, 0.53, 8.24], [8.14, 4.04, 7.13], [6.84, 10.57, 10.88], [3.88, 2.57, 1.79]], "O": [[0.75, 7.67, 8.88], [7.17, 5.98, 10.63], [8.66, 0.91, 0.74], [8.29, 0.3, 3.57], [0.38, 0.6, 1.16], [3.5, 3.44, 8.63], [7.63, 2.87, 2.41], [2.4, 2.01, 5.8], [9.39, 7.1, 1.68], [2.77, 5.06, 1.25], [8.81, 9.37, 7.06], [4.6, 6.2, 10.38], [6.46, 8.35, 9.73], [0.19, 8.09, 0.26], [4.87, 9.28, 4.67], [10.53, 3.01, 6.21], [4.83, 7.48, 8.02], [1.51, 10.68, 5.17], [0.45, 5.36, 5.75], [0.22, 1.29, 9.65], [9.33, 4.9, 3.28], [6.91, 8.17, 5.79], [10.93, 6.91, 3.79], [6.35, 0.83, 2.04], [1.11, 10.05, 9.95], [4.06, 4.85, 3.38], [2.48, 1.5, 10.74], [5.21, 1.59, 10.73], [5.84, 3.93, 9.74], [6.17, 4.52, 4.75], [10.32, 5.13, 7.97], [1.36, 1.58, 3.42], [4.47, 11.02, 6.79], [0.16, 10.55, 7.44], [9.05, 7.66, 10.28], [5.88, 6.97, 3.58], [5.2, 4.87, 7.36], [9.21, 9.61, 0.75], [5.41, 4.71, 1.1], [0.21, 5.44, 1.59], [4.25, 0.13, 1.15]], "Si": [[5.59, 7.86, 4.95], [10.25, 6.07, 2.58], [8.82, 3.37, 3.42], [7.91, 0.92, 5.02], [8.61, 10.77, 10.92], [3.43, 10.4, 8.07], [4.29, 6.27, 7.16], [4.85, 10.82, 5.11], [0.83, 11.17, 8.82], [1.24, 8.46, 10.25], [5.85, 0.4, 0.54], [6.16, 10.0, 9.41], [8.88, 5.57, 7.34], [1.18, 4.53, 0.66], [5.12, 3.55, 8.36], [0.09, 4.28, 6.92], [0.25, 1.85, 2.26], [5.8, 5.17, 10.78], [1.14, 9.69, 6.4], [10.9, 6.8, 5.41], [2.17, 4.66, 8.7], [0.88, 1.55, 11.1], [8.57, 10.8, 7.88], [1.71, 7.58, 7.57], [4.07, 4.23, 1.91], [9.76, 8.13, 0.47], [2.21, 0.93, 4.64], [8.34, 1.36, 2.25], [5.99, 0.72, 7.08], [5.15, 5.64, 4.27], [7.65, 7.19, 9.66], [8.99, 2.67, 6.46], [8.23, 7.9, 6.71], [3.8, 1.6, 0.39]]}}, "density": {"method": "The volume that VASP's r²SCAN+rVV10 gave after the learned potential's quench.", "known_error": "It was 4% from the measured density (root mean square) in 45 oxide glasses and dense films.", "g_per_cm3": 2.46}, "thermal_conductivity": {"method": "Calculated by the harmonic theory of Allen and Feldman, in r²SCAN+rVV10 without spin, by our plane-wave PAW DFT code. That relaxed the cell's atoms again at its volume, to 0.003 eV/Å, and found its force constants by perturbation theory, at 500 eV and Γ. They were interpolated to 4×4×4 wavevectors, with the long-ranged forces of the Born charges. A mode's diffusivity sums its couplings to the others by the heat flux, and we gave that sum's delta function a Gaussian's standard deviation of 1.6 meV, which is four spacings of the lower half of the modes. The modes have Bose–Einstein statistics, and the structure is frozen at every temperature. Anharmonicity, the long free paths of sound waves, any electrons' heat and a film's interfaces are left out.", "known_error": "It usually reads low, and it failed its check on films. For about 55 bulk oxide glasses at room temperature, it gave a median 0.8 of the measured value, and 0.65 to 1.1 for eight in ten. About a quarter of those were measured as diffusivities, which we multiplied by our own heat capacities. For 19 oxide and nitride films the median was 0.8 too, but that range was 0.5 to 1.6, and it predicted the changes between one laboratory's films no better than assuming none. In–Zn and In–Ga–Zn oxides read 0.45 to 0.75, and no oxide of Hf or Zr could be checked. Other temperatures are nearly unchecked, and the cold values can be much lower still, as Si₃N₄'s was at 100 K.", "at_300_k_w_per_m_k": 0.958, "along_x_y_and_z_at_300_k_w_per_m_k": [0.858, 1.07, 0.941], "by_temperature_w_per_m_k": {"100 K": 0.4, "150 K": 0.605, "200 K": 0.757, "250 K": 0.871, "300 K": 0.958, "400 K": 1.08, "500 K": 1.15, "600 K": 1.2}}, "dielectric_response": {"method": "Perturbation theory in r²SCAN+rVV10 by our DFT code, on a shifted 2×2×2 mesh, with the ions' part from the harmonic modes at Γ. One soft mode can dominate that part in a cell.", "known_error": "These weren't themselves checked against measurements. In 356 oxide cells both constants were a median 2% above those of a method in VASP, whose static constant erred by about 25% against measured oxides. That one was 1.6 to 1.8 times too high for five of nine films with much La or Zr, and only 0.4 to 0.6 of the four highest measured constants, those of Nb₂O₅, SrTa₂O₆, LaLuO₃ and a bismuth borate.", "electronic_dielectric_constant": 2.69, "static_dielectric_constant": 5.63, "mean_born_charges_e": {"Al": 2.56, "N": -2.09, "O": -1.75, "Si": 3.15}}, "run_times": ["r²SCAN+rVV10 relaxation, perturbation theory with a field and Allen–Feldman sums in our DFT code (103 atoms): 407 s on 16 vCPUs (AMD EPYC)."]}